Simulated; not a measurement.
{"film": "amorphous In–Ga oxide (In:Ga = 2:1)", "defect": "two H in an oxygen vacancy", "method": "Plane-wave PAW DFT in VASP 6.6.1, with the potentials In_d, Ga_d_GW, Zn, O and H, at 450 eV, in a periodic amorphous cell of about 72 metal atoms, made self-consistent at the one k-point (¼, ¼, ¼). Each run begins with a rough one in PBEsol, which in a charged cell gives a BRMIX warning, as it starts from neutral atoms. Every run is a single point at a structure that r²SCAN relaxed in our DFT code, in a cell that a learned potential had quenched. A defect's structure is a minimum from a search about one site. It needn't be the lowest there, nor its charge the stable one. The cell has one defect for about 100 O, and a uniform background cancels any charge. Its O are matched to the perfect film's by the least movement, which also names any vacant site, and a distance from the defect is from the nearest of that site and its H. r²SCAN and LAK are meta-GGAs, and HSE06 is a screened hybrid. A shift is a core electron's binding energy, as XPS sees it, less its element's mean in the perfect cell. An initial-state shift has no hole, and is that of the depth of r²SCAN's 1s level, for the metals too. A shift with the hole comes from the cost in total energy of taking an electron from one atom's O 1s, In 3d, Ga 2p or Zn 2p shell and out of the cell, while the valence electrons relax, without spin, and the atoms and the other core electrons are held. That cost less the 1s level's depth is set against its mean over eight O, or two atoms of that metal, drawn at random from the perfect cell, and the difference is added to the initial-state shift. A defect's cell is aligned with the perfect one on the levels of the half of the atoms that lie furthest from the defect. The atoms described are any hydroxyl's O, the nearest metal to any H on metal and, where electrons are trapped, the nearby metal or pair of metals whose spheres gain most s electrons in r²SCAN. Beside an H, those must also match the metals that hold the electrons in our DFT code. If that leaves no O or no metal, the most changed one is added, which is that within 4 Å whose 1s level the defect moves most, up or down. In, Ga and Zn count as bonded to O within 2.65, 2.35 and 2.5 Å, and to H within 2.45, 2.2 and 2.25, and H to O within 1.3.", "film's_making": "The film is modelled by 8 cubic, periodic and stoichiometric cells of 180 atoms, with no surface and no hydrogen of their own. A learned potential cooled each from a melt, at 10 K/ps from 1,900 to 700 K, at no pressure. r²SCAN relaxed the cells to zero pressure, though a cube keeps a shear stress of about 1 GPa, and aged them: it put a vacancy (neutral, and +2) or a proton at each O, or a hydride beside each metal atom, relaxed, undid that and relaxed again, and kept any form that was over 0.04 eV lower with no O–O or metal–metal bond. A wider search can still find lower ones. A sputtered or ALD film isn't made so, and its structure may differ.", "known_errors": "An initial-state shift can have the wrong sign beside a defect: in our first 450 or so defects, r²SCAN's hole added 0.4 to 1.0 eV at a hydroxyl, and took 0.3 to 1.0 eV from a metal with trapped electrons, 0.2 ± 0.1 from a hydride's metal and 0.1 ± 0.2 from an O beside a vacancy. Beside a charged defect that was alone, with no free carriers, the shifts would be roughly 0.2 eV higher for each positive charge and lower for each negative one, which can be 100% of them, and that isn't added. The few drawn atoms leave the zero of the shifts with a hole unsure by about 0.04 eV, or 8% of a shift of 0.5 eV. In five defects' cells, a cutoff of 600 eV or four k-points moved r²SCAN's shifts by at most 0.01 eV, or 2% of their mean size. Between gases, such shifts were within about 5% of those of PySCF with all electrons, though each metal had only two or three gases. No larger cell was tried, and no second code has repeated a film.", "lab_check": "Against hydroxyls' measured O 1s shifts in eight crystalline hydroxides and oxyhydroxides, r²SCAN's were 14% (0.16 eV) off on average, mostly too small, which passes our bar of 25%. LAK's and HSE06's were 12% off. In amorphous InGaZnO₄, ZnGa₂O₄ and ZnAl₂O₄, seven separations of O 1s from a metal's line, less the same in that metal's own oxide, were 92% (0.23 eV) off in r²SCAN, which misses that bar, though the sources themselves scatter by 0.1 to 0.3 eV. The shifts of metal–metal bonds in GaSe and InSe had the right sign and were 33% too small, but are too few for a test. No shift at a vacancy or a hydride was checked.", "series": "XPS shifts: pairs of H in oxygen vacancies in amorphous In–Ga oxide (In:Ga = 2:1)", "cell": {"name": "cell 8, site 99", "atoms_with_no_defect": "In48 Ga24 O108", "side_Å": 13.11, "film's_density_g/cm³": 6.44}, "charge": "0", "hydrogen_is": "two H on metals", "metals_about_the_vacant_site_in_the_perfect_film": "In2Ga2", "atoms_within_4_Å_of_the_defect_or_described_below,_by_their_numbers_in_this_cell,_xyz_in_Å": "the vacant site: -0.85 -0.06 -0.32; H 179: 0.00 0.00 0.00; H 180: -2.15 0.00 -0.26; Ga 62: 0.56 -1.11 0.90; In 27: -1.75 -1.31 -1.45; In 16: -1.55 1.76 0.58; O 86: -3.67 1.76 0.15; O 94: 1.98 1.02 -1.03; O 120: -0.36 -0.22 -2.78; O 127: -0.35 2.32 -1.04; In 2: -4.21 0.76 -1.69; O 176: 0.34 2.16 1.59; O 140: 2.11 -1.74 0.14; Ga 48: 1.61 2.27 0.26; O 173: -0.73 -2.38 1.30; Ga 60: 0.74 1.28 -2.39; O 78: 0.62 -0.54 2.71; O 122: -3.19 -0.69 -2.83; O 119: -3.08 -2.71 -0.45; O 97: -5.24 -0.46 -0.15; O 111: -0.43 -2.96 -1.52; O 174: -1.94 1.23 2.69; O 77: -2.87 1.99 -2.83; In 30: -4.69 -2.12 1.08; Ga 51: -0.03 1.50 3.32; In 28: -5.38 1.23 1.30; In 33: 3.31 -0.42 -1.84; O 117: -4.74 -0.51 2.53; O 156: 3.15 1.65 1.51; In 46: 1.65 -3.35 -1.20; In 13: -1.86 0.67 -4.12; Ga 69: -3.42 0.34 3.48; O 104: -2.44 3.68 1.18", "about_this_form": ["The film doesn't go back once this defect is undone, so its changes include a lasting rearrangement."], "atoms": [{"line": "O 1s of atom 122", "is": "the most changed O within 4 Å", "neighbours_(and_how_many_O_each_metal_has)": "In at 2.09 Å (4 O), In at 2.11 Å (6 O), In at 2.29 Å (5 O), In at 2.49 Å (7 O)", "from_the_defect_Å": 2.86, "in_the_perfect_film": "In at 2.00 Å (5 O), In at 2.04 Å (6 O), In at 2.19 Å (6 O)", "moved_from_there_Å": 0.75, "initial-state_shift_in_r²SCAN_eV": -0.62, "of_which_the_change_from_the_perfect_film_eV": -0.39, "shift_with_the_hole_eV": {"r²SCAN": -0.84, "LAK": -0.86, "HSE06": -0.86}}, {"line": "Ga 2p of atom 62", "is": "the nearest metal to an H on metal", "neighbours": "O at 1.83, 1.86 and 1.91 Å; H at 1.53 Å; nearest metal In at 3.01 Å", "from_the_defect_Å": 1.53, "in_the_perfect_film": "O at 1.82, 1.85, 1.85 and 1.91 Å; nearest metal In at 3.08 Å", "moved_from_there_Å": 0.31, "initial-state_shift_in_r²SCAN_eV": -0.22, "of_which_the_change_from_the_perfect_film_eV": -0.18, "shift_with_the_hole_eV": {"r²SCAN": -0.38, "LAK": -0.4, "HSE06": -0.42}}, {"line": "In 3d of atom 27", "is": "the nearest metal to an H on metal", "neighbours": "O at 2.09, 2.12, 2.18 and 2.21 Å; H at 1.81 Å; nearest metal Ga at 3.20 Å", "from_the_defect_Å": 1.81, "in_the_perfect_film": "O at 2.04, 2.13, 2.17, 2.18, 2.20 and 2.38 Å; nearest metal Ga at 3.04 Å", "moved_from_there_Å": 0.31, "initial-state_shift_in_r²SCAN_eV": 0.18, "of_which_the_change_from_the_perfect_film_eV": 0.27, "shift_with_the_hole_eV": {"r²SCAN": 0.04, "LAK": 0.03, "HSE06": 0.0}}], "other_atoms_within_4_Å": {"columns": "the atom (and its neighbours), its distance from the defect in Å, its initial-state shift in r²SCAN, and the change in that from the perfect film, in eV", "rows": ["In 16 (5 O and 2 H, was 6 O) 2.04 0.19 0.59", "O 86 (In3Ga) 2.36 0.12 0.18", "O 94 (InGa2) 2.45 -0.16 -0.32", "O 120 (In2Ga2) 2.52 0.59 0.20", "O 127 (In2Ga2, was In2Ga) 2.53 -0.25 -0.14", "In 2 (6 O, was 5 O) 2.62 -0.36 -0.19", "O 176 (InGa2) 2.70 -0.11 -0.17", "O 140 (In2Ga) 2.74 -0.29 -0.10", "Ga 48 (5 O, was 4 O) 2.80 -0.05 -0.15", "O 173 (In2Ga) 2.81 -0.24 -0.04", "Ga 60 (5 O) 2.81 -0.13 -0.22", "O 78 (In2Ga2) 2.84 0.46 -0.31", "O 119 (In3Ga) 2.87 -0.07 -0.22", "O 97 (In4) 3.12 -0.27 -0.17", "O 111 (In3Ga) 3.17 0.22 0.04", "O 174 (In2Ga2) 3.20 0.35 0.14", "O 77 (In3, was In2Ga) 3.33 -0.32 0.22", "In 30 (6 O) 3.56 -0.70 -0.19", "Ga 51 (6 O) 3.64 0.05 -0.06", "In 28 (7 O) 3.79 -0.07 0.09", "In 33 (6 O) 3.81 0.00 -0.24", "O 117 (In3Ga) 3.84 -0.34 -0.19", "O 156 (InGa3, was Ga3) 3.87 0.87 0.20", "In 46 (6 O) 3.92 -0.46 -0.04", "In 13 (5 O, was 6 O) 3.93 0.10 0.09", "Ga 69 (5 O) 3.96 -0.12 -0.05", "O 104 (In3Ga) 3.97 0.10 -0.23"]}, "initial-state_shifts_in_r²SCAN_of_the_cell's_107_O": {"mean_change_from_the_perfect_film_of_the_17_within_4_Å_eV": -0.08, "greatest_eV": {"here": 0.87, "at_the_same_sites_in_the_perfect_film": 0.8}, "number_over_+0.8_eV": {"here": 2, "at_the_same_sites_in_the_perfect_film": 1}}, "mean_seconds_for_one_hole_on_16_vCPUs,_with_the_last_two_starting_from_r²SCAN's_orbitals": {"the start in PBEsol": 304, "r²SCAN": 580, "LAK": 925, "HSE06": 3200}, "run_times": ["r²SCAN ground state, with core levels and field gradients, in VASP, 2 runs (180 to 181 atoms): 607 to 670 s each on 16 vCPUs (Intel Xeon).", "single points with a core hole in r²SCAN, then LAK, then HSE06, in VASP, 3 runs (181 atoms): 3,989 to 6,134 s each on 16 vCPUs (Intel Xeon).", "LAK ground state, with core levels and field gradients, in VASP (181 atoms): 633 s on 16 vCPUs (AMD EPYC).", "HSE06 ground state, with core levels and field gradients, in VASP (181 atoms): 2,797 s on 16 vCPUs (Intel Xeon)."]}